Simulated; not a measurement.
{"formula": "PbSe", "space_group": "Cm", "property": "electric field gradients and quadrupole couplings", "method": {"name": "r²SCAN+rVV10", "program": "dft", "known_error": "In our tests on 74 crystals, 83 quadrupole couplings of various elements lay typically 10% from the measured ones, and within 25% four times in five, though small ones can be far off."}, "notes": ["The gradients are for atoms at rest. Vzz is the tensor's principal value of largest size. A site's number counts its element's sites in the structure's order.", "Spin–orbit coupling is left out, which can move the gradients at and beside Pb. In our tests it moved some heavy elements' by next to nothing, and Bi's in Bi₂Se₃ by over half.", "We haven't compared a gradient at Pb1, Pb2 and Pb3 with measurement, so the known error doesn't cover it.", "The remaining notes are on the crystal's structure and ground state.", "Without spin–orbit coupling, the gap in r²SCAN+rVV10 of a compound of Pb, Bi or Po can be far wider than the real one, as it is in PbTe and Bi₂Te₃.", "With spin–orbit coupling a gap in r²SCAN+rVV10 is usually too narrow, so it needn't be nearer the real one than the gap without."], "caution": "Some of these results are doubtful; see the notes after them.", "structure": {"cell": {"a": 11.742, "b": 4.222, "c": 8.009, "beta": 116.09}, "sites": [["Pb", "2a", 0, 0, 0], ["Pb", "2a", 0.1519, 0, 0.6566], ["Pb", "2a", 0.3314, 0, 0.2956], ["Se", "2a", 0.4095, 0, 0.7272], ["Se", "2a", 0.5954, 0, 0.3771], ["Se", "2a", 0.7672, 0, 0.02]], "relaxed_in": "r²SCAN+rVV10", "starting_structure": "a calculated one from the Alexandria database"}, "values": {"sites": {"Pb1": {"Vzz_1e21_V_per_m2": -16.6, "asymmetry": 0.12, "Vzz_axis": "at 31° to its shortest bond (to Se)"}, "Pb2": {"Vzz_1e21_V_per_m2": -15.8, "asymmetry": 0.28, "Vzz_axis": "at 20° to its shortest bond (to Se)"}, "Pb3": {"Vzz_1e21_V_per_m2": -8.63, "asymmetry": 0.98}, "Se1": {"Vzz_1e21_V_per_m2": 2.53, "asymmetry": 0.23}, "Se2": {"Vzz_1e21_V_per_m2": -2.88, "asymmetry": 0.79}, "Se3": {"Vzz_1e21_V_per_m2": 1.32, "asymmetry": 0.86}}}, "ground_state": {"method": "r²SCAN+rVV10", "program": "dft", "energy_above_hull_meV_per_atom": 77, "magnetic_order": "none"}, "notes_on_the_results": {"notes": ["By Löwdin's projections, Pb1's p orbital along the axis of Vzz holds 0.62 electrons, and the two across it 0.54 each on average; Pb2's p orbital along the axis of Vzz holds 0.60 electrons, and the two across it 0.53 each on average; Pb3's p orbital along the axis of Vzz holds 0.59 electrons, and the two across it 0.54 each on average. These counts move charge from anions to cations, so they compare only between sites with like neighbours, and to about 0.03 electron. In our tests an imbalance of under 0.2 electron followed the gradient poorly.", "Where the asymmetry is near 1, Vzz's sign and axis say little.", "The remaining notes are on the crystal's structure and ground state.", "The crystal lies 77 meV per atom above another structure of this formula, a measured one (COD 9011360) in space group Fm-3m."]}, "run_times": {"this_property": ["r²SCAN+rVV10 single point with electric field gradients (6 atoms, 240 k-points): 30 s on 4 vCPUs (AMD EPYC).", "r²SCAN+rVV10 single point (6 atoms, 240 k-points): 36 s on 4 vCPUs (AMD EPYC).", "Together these used 4.4 vCPU-minutes."]}}